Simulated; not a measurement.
{"material": "A free film of rutile (P4₂/mnm) GeO2 with (101) faces, 6 layers of cations thick, in a 2×1 cell, at its crystal's own lattice, with 2 × (H2O taken up) on each face of the cell", "series": ["A free film of rutile (P4₂/mnm) GeO2 with (101) faces, 6 layers of cations thick, in a 2×1 cell, at its crystal's own lattice, with n × (H2O taken up) on each face of the cell. What changes is the number n.", "A free film of rutile (P4₂/mnm) GeO2 with (101) faces, 6 layers of cations thick, in a 2×1 cell, at its crystal's own lattice, with both faces ended alike. What changes is the ending."], "method": "Plane-wave PAW DFT in VASP 6.6.1, with static nuclei and a 600 eV cutoff, on a neutral periodic film of Ge24O52H8 with 14 Å of vacuum and a dipole correction. It was cut from the crystal's r²SCAN+rVV10 structure (indexed on a cell of 4.404, 4.404 and 2.875 Å at 90.0°, 90.0° and 90.0°), with a face of 8.808 × 5.259 Å at 90.0°. Energies are on a 1×3 k-mesh that is shifted off Γ. Levels are on a 2×4 one with Γ, which can miss a band's edge, and so are HSE06's energies, as differences from r²SCAN+rVV10's. One-shot HSE06 is HSE06's energy and levels on r²SCAN+rVV10's orbitals, without self-consistency. There is no vibrational energy, substrate or electrode. The learned potential PET-MAD, with an electrostatic term of ours, relaxed 543 arrangements of a face on 1 cut of the crystal, with the inside held, and then 47 whole films. With its steps, r²SCAN+rVV10 relaxed 4 structures, and this is the lowest that keeps the phase. The others ended +0.04, +0.08 and +0.27 eV from it. No larger cell was searched, and no other phase unless the film fell into it. Its cations were cut only as they can be in the face's smallest cell. Every atom was free, with no symmetry. The other functionals' values are single points on that structure and on its crystal's. By our own marks, a film keeps its phase if at most a twentieth of its middle layers' bonds break, as few are new, and as vectors they lie within 0.35 Å of the crystal's on average. A bond that moves by over 1.2 Å counts as broken.", "known_errors": ["r²SCAN+rVV10's adsorption energies of water, with no vibrations, against 10 heats measured on oxides' powders: 39% off on average (our mark is 25%), and 10 are too large in size; the changes between them are 59% off (mark 50%), and 26 of 33 go the right way. This missed our marks.", "r²SCAN+rVV10's adsorption energies of water and ammonia, with no vibrations, against 6 from thermal desorption off single faces of TiO2 and MgO: 24% off on average (our mark is 25%), and 5 are too large in size; the changes between them are 40% off (mark 50%), and 6 of 6 go the right way. This met our marks.", "r²SCAN+rVV10's surface energies with water, against 7 measured on powders: 62% off on average (our mark is 25%), and 0 are too large in size; the changes between them are 92% off (mark 50%), and 13 of 17 go the right way. This missed our marks.", "The crystals' ionisation energies in HSE06, one-shot or self-consistent, against 9 from photoemission on oxides and GaN: 7% off on average (our mark is 10%), and 3 are too large in size; the changes between them are 71% off (mark 50%), and 24 of 27 go the right way. This missed our marks.", "A search with twice the effort, from another seed, found a lower form, by over 0.02 J/m², in 3 of 34 films with an ending or moved ions that keep their phase. The largest gain was 0.09 J/m², or 8% of their mean surface energy.", "The records give the forms so found, but a film with no such start may have missed as much.", "With hydrogen on the faces, the levels depend on which of several nearly tied arrangements is lowest. In 33 of our first 94 watered films with several forms, those within 0.1 eV of each other differed by over 0.5 eV in the vacuum's step, and by up to 1.9 eV, or 30% of an ionisation energy.", "In PBEsol, Quantum ESPRESSO's energies for each area differ from VASP's by 1.1% on average, in 82 of our bare films.", "On average over the 15 of our bare GeO2 films that had both, one-shot HSE06 differs from self-consistent HSE06 by 0.5% in the energy for each area, +0.01 eV (+0.1%) in the ionisation energy and -0.02 eV (-0.6%) in the gap."], "thickness_at_the_crystal's_density_nm": 1.44, "r²SCAN+rVV10_phase": "Of the 72 bonds that its middle has as cut, it has broken 0, and it has made 0 new. As vectors they lie 0.02 Å from the crystal's. The coordination there is 6.0. So it keeps its phase.", "energies": {"about": "The film's energy over that of its crystal and the gases, for the area of its two faces, so it's their mean. The cell takes up 4 H2O, as free molecules at 0 K.", "surface_energy_J_per_m2": {"r²SCAN+rVV10": 0.703, "r²SCAN": 0.557, "PBEsol": 0.413, "LDA": 0.374, "one-shot HSE06": 0.57, "spread_as_percent_of_the_main_value": 47}, "the_compound's_usual_phase": "rutile (P4₂/mnm)", "the_film's_energy_over_that_phase's_crystal_and_the_gases_meV_per_cation": {"r²SCAN+rVV10": 169.4, "r²SCAN": 134.3, "PBEsol": 99.5, "LDA": 90.1, "one-shot HSE06": 137.4}, "coverage": "4.32 × (H2O taken up) per nm²", "energy_of_the_change_from_the_bare_film_eV": {"for": "each (H2O taken up)", "r²SCAN+rVV10": -1.968, "r²SCAN": -1.784, "PBEsol": -1.727, "LDA": -2.27, "one-shot HSE06": -1.492, "methods_agree_on_the_sign": "yes"}}, "r²SCAN+rVV10_stress": {"about": "The film's stress beyond its crystal's, as the mean of its two faces. It's positive where a face would shrink, and x is along the cell's first axis.", "surface_stress_N_per_m": {"xx": 1.28, "yy": 1.36, "xy": 0.0}}, "levels_eV": {"the_top's_vacuum_over_the_bottom's": {"r²SCAN+rVV10": 0.0, "r²SCAN": 0.0, "PBEsol": 0.0, "LDA": 0.0}, "about_the_edges": "Against the vacuum beside each face. The film's own edges are its last filled and first empty levels, wherever in the film they lie. The crystal's edges are those of the bulk, placed by the mean potential at the middle layers' cations, so they leave out surface states and confinement.", "the_film's_own_edges": {"r²SCAN+rVV10": {"top": {"ionisation_energy": 7.14, "electron_affinity": 4.71}, "bottom": {"ionisation_energy": 7.14, "electron_affinity": 4.71}, "gap": 2.43}, "one-shot HSE06": {"top": {"ionisation_energy": 8.04, "electron_affinity": 4.39}, "bottom": {"ionisation_energy": 8.04, "electron_affinity": 4.39}, "gap": 3.64}}, "the_crystal's_edges": {"r²SCAN+rVV10": {"top": {"ionisation_energy": 7.12, "electron_affinity": 4.66}, "bottom": {"ionisation_energy": 7.12, "electron_affinity": 4.66}, "gap": 2.46}, "one-shot HSE06": {"top": {"ionisation_energy": 8.01, "electron_affinity": 4.34}, "bottom": {"ionisation_energy": 8.01, "electron_affinity": 4.34}, "gap": 3.68}}, "change_in_the_crystal's_ionisation_energy_from_the_bare_film_as_the_faces'_mean": {"r²SCAN+rVV10": -0.63, "one-shot HSE06": -0.64, "methods_agree_on_the_sign": "yes"}}, "r²SCAN+rVV10_structure": {"about": "Coordinations are Hoppe's effective ones, with their weighted bond lengths. An anion's charge is Bader's, with its hydrogens'. A face's anions are those down to 1.2 Å under its outer layer of cations.", "space_group_within_0.05_A": "P-1", "its_cut_leaves_two_like_faces": true, "the_crystal": {"coordination": 6.0, "bond_A": 1.887, "bader_charge_e": 2.59, "anions": ["8 O on 3 cations at 1.89 Å, -1.30 e"]}, "layers_of_cations_from_the_top": {"coordination": [5.3, 6.0, 6.0, 6.0, 6.0, 5.3], "bond_A": [1.876, 1.887, 1.888, 1.888, 1.887, 1.876], "bader_charge_e": [2.53, 2.59, 2.59, 2.59, 2.59, 2.53]}, "spacings_between_them_A": [2.388, 2.416, 2.406, 2.416, 2.388], "their_changes_from_the_crystal's_percent": [-0.8, 0.4, -0.1, 0.4, -0.8], "each_face's_anions_and_any_foreign_ones_inside": {"top": ["2 O on 2 cations at 1.81 Å, -1.25 e", "4 O on 3 cations at 1.92 Å, -1.28 e", "2 OH on 1 cation at 1.83 Å, -0.62 e", "2 OH on 2 cations at 1.92 Å, -0.61 e"], "bottom": ["2 O on 2 cations at 1.81 Å, -1.25 e", "4 O on 3 cations at 1.92 Å, -1.28 e", "2 OH on 1 cation at 1.83 Å, -0.62 e", "2 OH on 2 cations at 1.92 Å, -0.61 e"]}, "cell_A": [[8.808, 0.0, 0.0], [0.0, 5.259, 0.0], [0.0, 0.0, 30.2]], "fractional_positions": {"H": "0.9193 0.8111 0.7690; 0.8307 0.3110 0.7690; 0.7240 0.8752 0.7390; 0.0259 0.3753 0.7390; 0.4738 0.1064 0.2610; 0.7757 0.6066 0.2610; 0.5803 0.6706 0.2310; 0.6690 0.1706 0.2310", "O": "0.8942 0.9679 0.7537; 0.8558 0.4679 0.7537; 0.5886 0.2671 0.7259; 0.1613 0.7672 0.7258; 0.6398 0.7765 0.7244; 0.1101 0.2766 0.7243; 0.3443 0.2114 0.6766; 0.4055 0.7114 0.6765; 0.9023 0.6932 0.6759; 0.8475 0.1932 0.6759; 0.6525 0.4730 0.6448; 0.0973 0.9730 0.6448; 0.5977 0.9768 0.6411; 0.1522 0.4768 0.6410; 0.4035 0.3979 0.5957; 0.3463 0.8980 0.5957; 0.8471 0.9054 0.5950; 0.9028 0.4054 0.5950; 0.5969 0.6748 0.5643; 0.1531 0.1753 0.5643; 0.6551 0.1784 0.5641; 0.0946 0.6789 0.5640; 0.3461 0.6027 0.5159; 0.4028 0.1025 0.5158; 0.9039 0.1053 0.5156; 0.8466 0.6051 0.5155; 0.6531 0.8769 0.4845; 0.5958 0.3767 0.4844; 0.0969 0.3795 0.4842; 0.1537 0.8793 0.4841; 0.4052 0.8030 0.4360; 0.8447 0.3035 0.4360; 0.3466 0.3066 0.4358; 0.9029 0.8071 0.4357; 0.5969 0.0765 0.4050; 0.6526 0.5766 0.4050; 0.1535 0.5839 0.4043; 0.0962 0.0840 0.4043; 0.3475 0.0051 0.3590; 0.9020 0.5052 0.3590; 0.4024 0.5089 0.3552; 0.8472 0.0089 0.3552; 0.6522 0.2888 0.3241; 0.5973 0.7887 0.3241; 0.0942 0.7704 0.3235; 0.1553 0.2705 0.3235; 0.8599 0.7054 0.2757; 0.3895 0.2052 0.2757; 0.3384 0.7146 0.2742; 0.9111 0.2146 0.2742; 0.6439 0.0139 0.2463; 0.6055 0.5138 0.2463", "Ge": "0.7420 0.4728 0.7029; 0.0078 0.9728 0.7029; 0.5133 0.0142 0.6950; 0.2366 0.5143 0.6949; 0.9940 0.6935 0.6200; 0.7557 0.1936 0.6200; 0.2487 0.1826 0.6197; 0.5013 0.6826 0.6196; 0.5006 0.3882 0.5400; 0.2488 0.8883 0.5400; 0.0008 0.3923 0.5397; 0.7494 0.8922 0.5397; 0.7503 0.5897 0.4603; 0.4989 0.0896 0.4603; 0.9992 0.0938 0.4601; 0.2510 0.5937 0.4601; 0.9984 0.7993 0.3804; 0.2511 0.2994 0.3804; 0.7440 0.2883 0.3800; 0.5057 0.7884 0.3800; 0.2631 0.9675 0.3051; 0.9863 0.4676 0.3051; 0.7576 0.0091 0.2971; 0.4918 0.5089 0.2971"}}, "run_times": ["a crystal's r²SCAN+rVV10 relaxation in VASP, with steps from PET-MAD (6 atoms): 347 s on 16 vCPUs (AMD EPYC).", "a search of the faces with the learned potential PET-MAD, 5 runs (36 to 84 atoms): 97 to 547 s each on 16 vCPUs (AMD EPYC, Intel Xeon).", "a film's r²SCAN+rVV10 relaxation in VASP, with steps from PET-MAD, 3 runs (36 atoms): 451 to 1,092 s each on 16 vCPUs (Intel Xeon).", "a film's r²SCAN+rVV10 relaxation in VASP, with steps from PET-MAD, 5 runs (84 atoms): 937 to 2,187 s each on 32 vCPUs (AMD EPYC, Intel Xeon).", "relaxations with the learned potential PET-MAD, 2 runs (36 to 84 atoms): 31 to 37 s each on 8 vCPUs (AMD EPYC, Intel Xeon).", "a film's single points in VASP, in r²SCAN+rVV10, r²SCAN, PBEsol and the LDA, with Bader's charges by critic2 (84 atoms): 2,794 s on 32 vCPUs (Intel Xeon).", "a film's one-shot HSE06 single point in VASP, after one in r²SCAN+rVV10 (84 atoms): 3,714 s on 32 vCPUs (AMD EPYC).", "a crystal's single points in VASP, in r²SCAN+rVV10, r²SCAN, PBEsol and the LDA, with Bader's charges by critic2, 2 runs (6 to 12 atoms): 152 to 303 s each on 8 vCPUs (AMD EPYC, Intel Xeon).", "a crystal's one-shot HSE06 single point in VASP, after one in r²SCAN+rVV10, 3 runs (6 to 12 atoms): 217 to 763 s each on 16 vCPUs (AMD EPYC, Intel Xeon).", "a crystal's single points in VASP, in r²SCAN+rVV10, r²SCAN, PBEsol and the LDA, with Bader's charges by critic2 (6 atoms): 267 s on 16 vCPUs (AMD EPYC).", "a film's single points in VASP, in r²SCAN+rVV10, r²SCAN, PBEsol and the LDA, with Bader's charges by critic2 (36 atoms): 723 s on 16 vCPUs (Intel Xeon).", "a film's one-shot HSE06 single point in VASP, after one in r²SCAN+rVV10 (36 atoms): 1,632 s on 16 vCPUs (AMD EPYC).", "a molecule's r²SCAN+rVV10 relaxation in VASP, and its single points in the other functionals (3 atoms): 457 s on 16 vCPUs (AMD EPYC)."]}